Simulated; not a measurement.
{"formula": "GaAlS3", "space_group": "Cmc2_1", "property": "infrared spectrum", "method": {"name": "r²SCAN+rVV10, from the harmonic vibrations at Γ and the Born charges, with the response to a field in r²SCAN", "program": "dft", "known_error": "In our tests of r²SCAN on 200 measured infrared and Raman lines of 41 crystals, half of the frequencies were within 1.6% and nine in ten within 7%, soft ones worst, but no intensity was compared with a measurement."}, "notes": ["By symmetry, the optical modes are 5A2, seen in Raman spectra alone; and 9A1 + 4B1 + 9B2, seen in both Raman and infrared spectra.", "Only a few kinds of bond are examined in naming a mode's motion, so it may also stretch others.", "The lines are at their harmonic, transverse frequencies. Stability away from Γ wasn't calculated. Intensities are areas, averaged over directions and for a mole of the formula as it's written. A relative one has the largest as 100, and is null where symmetry forbids the line. Brackets give the direction of the field that is absorbed. Only the main shares of the kinetic energy are given.", "The remaining notes are on the crystal's structure and ground state.", "The gap in r²SCAN+rVV10 is typically 20 to 30% too narrow, by our tests."], "caution": "The crystal's structure or ground state is in some doubt; see the notes after the results.", "structure": {"cell": {"a": 3.599, "b": 18.502, "c": 5.874}, "sites": [["Ga", "4a", 0, 0.1181, 0], ["Al", "4a", 0, 0.3294, 0.0599], ["S", "4a", 0, 0.1112, 0.3766], ["S", "4a", 0, 0.2263, 0.7971], ["S", "4a", 0, 0.4322, 0.3275]], "relaxed_in": "r²SCAN+rVV10", "starting_structure": "a calculated one from the Alexandria database"}, "values": {"infrared_active_lines": 22, "strongest_line_cm-1": 345, "its_intensity_km_per_mol": 858, "total_intensity_km_per_mol": 2325, "highest_polar_longitudinal_frequency_cm-1": 468, "lines": [{"frequency_cm-1": 68, "symmetry": "A2", "relative_intensity": null, "raman_active": true, "kinetic_energy": "Ga 55%, S 35%"}, {"frequency_cm-1": 75, "symmetry": "B2 (∥ b)", "relative_intensity": 0, "raman_active": true, "kinetic_energy": "Ga 48%, S 44%"}, {"frequency_cm-1": 81, "symmetry": "A1 (∥ c)", "relative_intensity": 0, "raman_active": true, "kinetic_energy": "Ga 68%, S 31%"}, {"frequency_cm-1": 131, "symmetry": "B1 (∥ a)", "relative_intensity": 0, "raman_active": true, "kinetic_energy": "S 42%, Ga 40%, Al 18%"}, {"frequency_cm-1": 135, "symmetry": "A2", "relative_intensity": null, "raman_active": true, "kinetic_energy": "S 43%, Al 37%, Ga 20%"}, {"frequency_cm-1": 137, "symmetry": "B2 (∥ b)", "relative_intensity": 0, "raman_active": true, "kinetic_energy": "Ga 42%, S 36%, Al 22%"}, {"frequency_cm-1": 166, "symmetry": "A1 (∥ c)", "relative_intensity": 0, "raman_active": true, "kinetic_energy": "S 77%, Al 21%"}, {"frequency_cm-1": 186, "symmetry": "A1 (∥ c)", "relative_intensity": 0, "raman_active": true, "kinetic_energy": "S 56%, Al 26%, Ga 18%"}, {"frequency_cm-1": 209, "symmetry": "A2", "relative_intensity": null, "raman_active": true, "kinetic_energy": "S 99%"}, {"frequency_cm-1": 209, "symmetry": "B1 (∥ a)", "relative_intensity": 6, "raman_active": true, "kinetic_energy": "S 93%", "motion": "stretches Al–S"}, {"frequency_cm-1": 213, "symmetry": "A1 (∥ c)", "relative_intensity": 0, "raman_active": true, "kinetic_energy": "S 81%"}, {"frequency_cm-1": 224, "symmetry": "B2 (∥ b)", "relative_intensity": 0, "raman_active": true, "kinetic_energy": "S 92%"}, {"frequency_cm-1": 275, "symmetry": "A1 (∥ c)", "relative_intensity": 74, "raman_active": true, "kinetic_energy": "Al 53%, S 43%", "motion": "stretches Al–S"}, {"frequency_cm-1": 283, "symmetry": "B2 (∥ b)", "relative_intensity": 6, "raman_active": true, "kinetic_energy": "S 60%, Al 33%", "motion": "stretches Al–S"}, {"frequency_cm-1": 300, "symmetry": "B2 (∥ b)", "relative_intensity": 0, "raman_active": true, "kinetic_energy": "S 82%", "motion": "stretches Ga–S and Al–S"}, {"frequency_cm-1": 316, "symmetry": "A1 (∥ c)", "relative_intensity": 8, "raman_active": true, "kinetic_energy": "S 63%, Ga 19%, Al 18%"}, {"frequency_cm-1": 334, "symmetry": "B2 (∥ b)", "relative_intensity": 0, "raman_active": true, "kinetic_energy": "S 67%, Al 30%"}, {"frequency_cm-1": 341, "symmetry": "A2", "relative_intensity": null, "raman_active": true, "kinetic_energy": "Al 51%, S 47%", "motion": "stretches Al–S"}, {"frequency_cm-1": 345, "symmetry": "B1 (∥ a)", "relative_intensity": 100, "raman_active": true, "kinetic_energy": "Al 55%, S 40%", "motion": "stretches Al–S"}, {"frequency_cm-1": 357, "symmetry": "A1 (∥ c)", "relative_intensity": 0, "raman_active": true, "kinetic_energy": "S 76%, Ga 17%", "motion": "stretches Ga–S"}, {"frequency_cm-1": 359, "symmetry": "A2", "relative_intensity": null, "raman_active": true, "kinetic_energy": "S 76%, Ga 22%", "motion": "stretches Ga–S"}, {"frequency_cm-1": 360, "symmetry": "B1 (∥ a)", "relative_intensity": 4, "raman_active": true, "kinetic_energy": "S 75%, Ga 19%", "motion": "stretches Ga–S"}, {"frequency_cm-1": 366, "symmetry": "B2 (∥ b)", "relative_intensity": 18, "raman_active": true, "kinetic_energy": "S 44%, Al 31%, Ga 25%", "motion": "stretches Al–S and Ga–S"}, {"frequency_cm-1": 393, "symmetry": "B2 (∥ b)", "relative_intensity": 23, "raman_active": true, "kinetic_energy": "Al 48%, S 42%", "motion": "stretches Al–S"}, {"frequency_cm-1": 402, "symmetry": "A1 (∥ c)", "relative_intensity": 0, "raman_active": true, "kinetic_energy": "S 55%, Al 27%, Ga 18%", "motion": "stretches Ga–S and Al–S"}, {"frequency_cm-1": 419, "symmetry": "B2 (∥ b)", "relative_intensity": 0, "raman_active": true, "kinetic_energy": "S 82%", "motion": "stretches Ga–S"}, {"frequency_cm-1": 428, "symmetry": "A1 (∥ c)", "relative_intensity": 30, "raman_active": true, "kinetic_energy": "S 67%, Al 22%", "motion": "stretches Al–S and Ga–S"}]}, "ground_state": {"method": "r²SCAN+rVV10", "program": "dft", "energy_above_hull_meV_per_atom": 5, "magnetic_order": "none"}, "notes_on_the_results": {"notes": ["The Born charges, as means over directions and each element's atoms, are 2.48 for Ga, 3.04 for Al and −1.84 for S. A line's dipole needn't follow from the mean Born charges, since their principal values run from 1.67 to 3.01 for Ga, from 2.20 to 3.50 for Al and from −2.64 to −0.94 for S.", "The remaining notes are on the crystal's structure and ground state.", "The crystal lies 5 meV per atom above another structure of this formula, one built by analogy with a form of GaCrSe₃, in space group Pnma."]}, "run_times": {"this_property": ["r²SCAN+rVV10 finite-difference Γ-point phonons with their ground state (10 atoms, 60 k-points): 41 s on 16 vCPUs (Intel Xeon).", "r²SCAN DFPT permittivity and Born charges with their ground state (10 atoms, 60 k-points, further k-points of its own for the field's response): 15 s on 16 vCPUs (AMD EPYC).", "Together these used 15 vCPU-minutes."]}}